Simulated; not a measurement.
{"formula": "LaCoSb2", "space_group": "P4/nmm", "property": "magnetic moments under pressure", "method": {"name": "r²SCAN, from cells of slightly less and more volume with the shape and atoms relaxed, at 0 K", "program": "dft", "known_error": "In our tests of r²SCAN on three strongly magnetic metals, the net moment's fall with pressure was within 12% of the measured one in two of them, but three times too small in YFe₂, and in 29 crystals whose d ln m/d ln V was 1 or more, another meta-GGA found no magnetic order in half, and typically differed by a factor of two in the rest."}, "notes": ["The values leave out spin–orbit coupling.", "The remaining notes are on the crystal's structure and ground state.", "r²SCAN puts the magnetic metals Cr, Fe and Co too low in energy beside many of their compounds, so one that has been made can seem unstable, most of all where that element is among its competing phases.", "r²SCAN can give a metal moments that are too large, or that the real one lacks, and can choose the wrong order."], "caution": "Some of these results are doubtful; see the notes after them.", "structure": {"origin_choice": 2, "cell": {"a": 4.429, "c": 10.108}, "sites": [["La", "2c", 0.25, 0.25, 0.2398], ["Co", "2a", 0.75, 0.25, 0], ["Sb", "2b", 0.75, 0.25, 0.5], ["Sb", "2c", 0.25, 0.25, 0.8726]], "relaxed_in": "r²SCAN", "starting_structure": "a calculated one from the Materials Project"}, "values": {"log_moment_slope_with_log_volume": 1.05, "hydrostatic_bulk_modulus_GPa": 69.0}, "ground_state": {"method": "r²SCAN", "program": "dft", "energy_above_hull_meV_per_atom": 85, "magnetic_order": "antiferromagnetic"}, "notes_on_the_results": {"notes": ["With 2% less and more volume (steps of 0.02 in ln V), and the shape and atoms relaxed, in the same magnetic order, the pressure changes by +1.44 and −1.32 GPa, which is a bulk modulus of 69.0 GPa. Each 1% of volume changes a by 0.29% and c by 0.42%.", "The integral of the spin density's size, which is 0.45 μB per atom, changes by −2.13% when squeezed and by +2.05% when stretched, so d ln m/d ln V is 1.05.", "Its elastic constants didn't settle whether the structure is mechanically stable, and these results are for it with its symmetry kept.", "The remaining notes are on the crystal's structure and ground state.", "In its magnetic order, a distortion strains the crystal by up to 0.3% and shifts atoms by up to 0.05 Å, which is averaged out in the structure that is given."]}, "run_times": {"this_property": ["r²SCAN relaxation in a fixed cell, 6 runs (32 atoms, 108 k-points, spin-polarised): from 71 s (3 steps) to 2.7 min (4 steps) on 16 vCPUs (AMD EPYC), summing to 11 min."]}}